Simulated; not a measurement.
{"formula": "LaPdAuZn", "space_group": "R3m", "property": "orbital make-up of the electronic states", "method": {"name": "r²SCAN, with Löwdin's projections of the states", "program": "our DFT code", "known_error": "In our tests on 61 crystals, our DFT code and VASP agreed within 0.05 eV on a centre and 1 point on a share nine times in ten, but another choice of orbitals often changes a share by 10 to 60% of itself, and typically moves a centre by 0.1 eV, or by 0.3 for an early metal's d and 0.7 for a metal's p."}, "notes": ["Our DFT code projects the states on free atoms' orbitals, made orthogonal by Löwdin's method, and our own script averages over energy, so counts and shares are approximate.", "A shell's centre is the mean energy of the middle 80% of its filled states, over all its element's atoms, and its marks are the means around their 10% and 90% points. Its count includes its share of the bonds, so a formally empty shell has one too.", "In our tests against measurement (in arXiv:1505.05245 and arXiv:2007.11150), r²SCAN put the d states of Zn and Cd 1.6 to 3.2 eV too high.", "Energies are from the Fermi level, and states are counted down to −12 eV, or −17 for La 5d and Zn 3d. A shell may have gaps between its marks, so its centre is a mean and needn't be a level. Weight in a distant band can pull a mark far out, and the centre too.", "Densities of states are of both spins, and are converged to about 5%, except beside narrow peaks and in dips. Those at the Fermi level are averaged over about 0.1 eV, so beside a steep edge they take in its tail.", "The d shell of La is wide enough to take in part of the neighbours' states, so its weight in the filled states and at the Fermi level can be too high.", "The f shell of La is empty in the free atom, so its count is mixed in from other states, and its weight in the filled states and at the Fermi level depends much on the projection.", "These states are calculated without spin–orbit coupling, which would split Au 5d."], "caution": "Some of these results are doubtful; see the notes after them.", "values": {"filled_shells": {"La 5d": {"electrons_per_atom": 2.2, "centre_eV": -2.67, "lower_mark_eV": -6.0, "upper_mark_eV": -0.4}, "La 4f": {"electrons_per_atom": 0.2, "centre_eV": -2.38, "lower_mark_eV": -5.4, "upper_mark_eV": -0.2}, "Pd 4d": {"electrons_per_atom": 9.4, "centre_eV": -3.19, "lower_mark_eV": -5.0, "upper_mark_eV": -2.4}, "Au 5d": {"electrons_per_atom": 9.6, "centre_eV": -5.16, "lower_mark_eV": -6.1, "upper_mark_eV": -3.6}, "Zn 3d": {"electrons_per_atom": 10.0, "centre_eV": -7.57, "lower_mark_eV": -7.7, "upper_mark_eV": -6.9}}, "states_at_the_fermi_level_per_eV_per_atom": 0.48, "mean_states_per_eV_per_atom_in_ranges_from_the_fermi_level": {"−1.5 to 0 eV": 0.36, "−0.3 to 0 eV": 0.4, "0 to 0.3 eV": 0.62, "0 to 1.5 eV": 0.71}, "shares_at_the_fermi_level_percent": {"La 5d": 41, "Pd 4d": 6, "La 4f": 6, "Au 5d": 3, "the rest": 44}, "states_at_the_fermi_level_per_eV_per_atom_of_its_element": {"La 5d": 0.78, "La 4f": 0.11, "Pd 4d": 0.12, "Au 5d": 0.052, "Zn 3d": 0.007}}, "structure": {"cell": {"a": 4.469, "c": 14.867}, "sites": [["La", "3a", 0, 0, 0], ["Pd", "3a", 0, 0, 0.2116], ["Au", "3a", 0, 0, 0.7889], ["Zn", "3a", 0, 0, 0.5107]], "relaxed_in": "r²SCAN", "starting_structure": "a calculated one from the Alexandria database"}, "ground_state": {"method": "r²SCAN", "program": "our DFT code", "energy_above_hull_meV_per_atom": 35, "magnetic_order": "none"}, "notes_on_the_results": {"notes": ["Within 1.5 eV of the Fermi level the density of states, per eV and atom and averaged over about 0.1 eV, is highest (0.94) at +0.80 eV. Within 1.5 eV of the Fermi level it is lowest (0.31) at −0.50 eV.", "The rest of the states lies in shells that aren't named, such as most elements' outer s, or in no orbital, as between the atoms. At the Fermi level it is so large that the named shells are a poor description. Most metals' empty p shells aren't projected on, so their neighbours' counts and shares take in part of that weight."]}, "run_times": {"this_property": ["Our DFT code, r²SCAN single point with density of states (4 atoms, 10×10×10 k-mesh, 18×18×18 k-mesh for the density of states): 18 s on 16 vCPUs (AMD EPYC)."]}}